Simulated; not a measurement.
{"formula": "Mg4In5Sn", "space_group": "P4/mmm", "property": "electric field gradients and quadrupole couplings", "method": {"name": "r²SCAN", "program": "dft", "known_error": "In our tests on 74 crystals, 83 quadrupole couplings of various elements lay typically 10% from the measured ones, and within 25% four times in five, though small ones can be far off."}, "notes": ["The gradients are for atoms at rest. Vzz is the tensor's principal value of largest size. A coupling is the size of eQVzz/h, for the isotope's tabulated quadrupole moment Q (Stone, IAEA, INDC(NDS)-0833, 2021). A site's number counts its element's sites in the structure's order.", "Spin–orbit coupling is left out, which can move the gradients at and beside In and Sn. In our tests it moved some heavy elements' by next to nothing, and Bi's in Bi₂Se₃ by over half."], "caution": "Some of these results are doubtful; see the notes after them.", "values": {"sites": {"Mg1": {"Vzz_1e21_V_per_m2": 0.12, "asymmetry": 0.0, "isotope": "25Mg", "quadrupole_coupling_size_MHz": 0.581, "highest_NQR_line_MHz": 0.174}, "Mg2": {"Vzz_1e21_V_per_m2": 0.17, "asymmetry": 0.0, "isotope": "25Mg", "quadrupole_coupling_size_MHz": 0.823, "highest_NQR_line_MHz": 0.247}, "In1": {"Vzz_1e21_V_per_m2": -3.96, "asymmetry": 0.0, "Vzz_axis": "along c", "isotope": "115In", "quadrupole_coupling_size_MHz": 74.0, "highest_NQR_line_MHz": 12.3}, "In2": {"Vzz_1e21_V_per_m2": -4.43, "asymmetry": 0.0, "Vzz_axis": "along c", "isotope": "115In", "quadrupole_coupling_size_MHz": 82.7, "highest_NQR_line_MHz": 13.8}, "In3": {"Vzz_1e21_V_per_m2": -0.29, "asymmetry": 0.0, "Vzz_axis": "along c", "isotope": "115In", "quadrupole_coupling_size_MHz": 5.48, "highest_NQR_line_MHz": 0.913}, "Sn": {"Vzz_1e21_V_per_m2": 2.73, "asymmetry": 0.0}}}, "structure": {"cell": {"a": 3.239, "c": 22.449}, "sites": [["Mg", "2g", 0, 0, 0.0971], ["Mg", "2g", 0, 0, 0.2904], ["In", "1c", 0.5, 0.5, 0], ["In", "2h", 0.5, 0.5, 0.1939], ["In", "2h", 0.5, 0.5, 0.388], ["Sn", "1b", 0, 0, 0.5]], "relaxed_in": "r²SCAN", "starting_structure": "a calculated one from the Alexandria database"}, "ground_state": {"method": "r²SCAN", "program": "dft", "energy_above_hull_meV_per_atom": 70, "magnetic_order": "none"}, "notes_on_the_results": {"notes": ["At In1, a coarser mesh of k-points changes the gradient by 8%.", "At In3, a coarser mesh of k-points changes the gradient by 7%.", "By Löwdin's projections, In1's p orbital along the axis of Vzz holds 1.12 electrons, and the two across it 0.83 each on average; In2's p orbital along the axis of Vzz holds 1.12 electrons, and the two across it 0.83 each on average; In3's p orbital along the axis of Vzz holds 0.80 electrons, and the two across it 0.71 each on average. These counts move charge from anions to cations, so they compare only between sites with like neighbours, and to about 0.03 electron. In our tests such counts followed large changes of a gradient, but not always those of about 10%.", "At Mg1, Mg2 and Sn, a coarser mesh of k-points may change the gradient by up to a quarter, or by 0.04 × 10²¹ V/m² where it is small.", "The remaining notes are on the crystal's structure and ground state.", "The crystal's relaxation moved far from the starting structure."]}, "run_times": {"this_property": ["r²SCAN single point with electric field gradients (10 atoms, 1,764 k-points): 17 s on 16 vCPUs (AMD EPYC).", "r²SCAN single point with electric field gradients (10 atoms, 784 k-points): 36 s on 4 vCPUs (AMD EPYC).", "r²SCAN single point (10 atoms, 484 k-points): 25 s on 4 vCPUs (AMD EPYC).", "Together these used 8.6 vCPU-minutes."]}}